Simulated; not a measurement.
{"formula": "AgGeSiP3", "space_group": "Cm", "property": "point defect", "of": {"defect": "Si vacancy"}, "method": {"name": "r²SCAN supercell at one k-point, searched from several starting structures in PBEsol, corrected for its size, and set against HSE06's band edges", "program": "VASP 6.6.1, with our DFT code for the band edges and the permittivity, and pydefect 0.10.1 for the correction", "known_error": "This sort of defect wasn't checked systematically, but donors' levels deeper than 0.1 eV were 0.4 eV from measured ones on average, and anion vacancies' 0.6 eV; formation energies were 0.5 eV off for Schottky and Frenkel pairs, nearly all in halides, and a like calculation of neutral oxygen vacancies was 0.8 eV off; those tests had no host whose gap r²SCAN closes."}, "notes": ["Charges from +2 to −4 were calculated, in a supercell of 54 atoms whose images lie 11.3 Å apart. There, at one mean-value k-point, away from Γ, VASP relaxed 41 defect structures with PBEsol, and then, with r²SCAN, the best at each charge that the defect held. A relaxation stops, often at its first step in the second functional, once it is predicted to gain under 4 meV more in the first or 8 meV in the second, and that gain is counted. One that runs out of steps may have up to 50 meV left. The size correction (after Kumagai and Oba) uses a static permittivity of 12.0 to 12.7 by axis, from our DFT code's perturbation theory with r²SCAN. That functional gives this crystal next to no gap, so the permittivity is a rough one, from a coarse k-mesh that avoids the points of high symmetry, and with the response to a field in HSE06.", "At a charge of −2 or above, the vacancy's holes can bond the anions around it in many ways. So further starting structures brought those anions together, or moved one towards the empty site. The most promising new structures, if any, were also relaxed in r²SCAN, and count where it finds them clearly lower. A still lower one isn't ruled out."], "caution": "Some of these results are doubtful; see the notes after them.", "values": {"host_band_gap_eV": 0.31, "stable_charges": [0, -1, -2], "transition_levels": [{"charges": "0/-1", "above_valence_band_eV": 0.04, "below_conduction_band_eV": 0.27, "kind": "shallow acceptor"}, {"charges": "-1/-2", "above_valence_band_eV": 0.18, "below_conduction_band_eV": 0.13, "kind": "shallow acceptor"}], "formation_energy_with_fermi_level_at_valence_band_top_eV": {"0": 0.64, "-1": 0.68, "-2": 0.86, "-3": 1.7}, "formation_energy_with_fermi_level_in_mid_gap_eV": 0.53, "growth_for_these_energies": {"favours_the_defect": "most", "chemical_potentials_from_elements_at_0_K_eV": {"Si": -0.35}, "in_equilibrium_with": ["the phases into which the crystal would decompose, in its place", "solid SiP₂ from the Materials Project", "solid Ag₃Ge₅P₆ from the Materials Project", "solid Ag₃GeP₇ (structure by analogy)", "solid AgSi₂P₃ from our own calculations"]}}, "structure": {"cell": {"a": 12.743, "b": 3.753, "c": 5.608, "beta": 115.89}, "sites": [["Ag", "2a", 0, 0, 0], ["Ge", "2a", 0.3336, 0, 0.3368], ["Si", "2a", 0.6635, 0, 0.665], ["P", "2a", 0.1735, 0, 0.9139], ["P", "2a", 0.5033, 0, 0.2928], ["P", "2a", 0.8218, 0, 0.5803]], "relaxed_in": "r²SCAN", "starting_structure": "a calculated one from the Open Quantum Materials Database"}, "ground_state": {"method": "r²SCAN", "program": "our DFT code", "energy_above_hull_meV_per_atom": 22, "magnetic_order": "none"}, "notes_on_the_results": {"notes": ["Aligned by the mean electrostatic potential, HSE06's valence-band top lies 0.24 eV below r²SCAN's, and its conduction-band bottom 0.15 eV above r²SCAN's, whose bands overlap by 0.08 eV with the supercell's settings. Since its bands meet or nearly do, r²SCAN's edges needn't be the same states as HSE06's, so whatever rests on them is rough. Unless it is said below, a deep level stays put while those edges move, so its depth changes by that edge's shift.", "The level (0/−1) is shallow: no deeper state of its hole was found by a search that began in PBEsol, and a hydrogen-like model with a calculated band mass of 0.51 free-electron masses binds it by roughly 0.045 eV. The level (−1/−2) is shallow: no deeper state of its hole was found by a search that began in PBEsol, and a hydrogen-like model with a calculated band mass of 0.51 free-electron masses binds it by roughly 0.18 eV.", "At a charge of −2, one P atom nearby moves 1.8 Å, into the empty site, and then has 2 P at 2.20 to 2.26 Å and 1 Ag at 2.59 Å.", "These energies put the crystal 22 meV per atom above its competing phases of other formulas, which is within the functional's error, so it is taken as level with them, which narrows the chemical potentials' range or fixes them.", "With the Fermi level at the valence-band top, the formation energy is 2.58 eV at a charge of −4. By these runs that charge is never stable, and in a larger cell the defect may not keep it.", "The size correction reaches 1.6 eV, so the energy at a charge of −3 is less sure. At a charge of −2 it has in effect become P on Si's site beside a vacancy of P. No barrier to that change was calculated, so a plain vacancy may persist, with other levels. With so narrow a gap in r²SCAN the bands are far from parabolic, so the band mass is rough, and so is a shallow level's depth. Only the nearest neighbours are listed, so longer bonds may be left out.", "The remaining notes are on the crystal's structure and ground state.", "The ground state's bands, in r²SCAN, touch or overlap only slightly, and that functional can close a real gap."]}, "run_times": {"this_property": ["Our DFT code, r²SCAN single point (6 atoms, 72 k-points): 7 s on 4 vCPUs (Intel Xeon Platinum 8375C).", "Our DFT code, HSE06 single point with band energies, 2 runs (6 atoms, 135 k-points): 49 s (bands at 5 k-points) and 71 s (bands at 4 k-points) on 16 vCPUs (AMD EPYC).", "Our DFT code, r²SCAN single point with band energies (6 atoms, 144 k-points, bands at 4 k-points): 8 s on 4 vCPUs (Intel Xeon 6975P-C).", "Our DFT code, r²SCAN DFPT permittivity and Born charges with their ground state (6 atoms, 72 k-points): 14 s on one H100 GPU.", "Our DFT code, HSE06 DFPT permittivity and Born charges with their ground state (6 atoms, 72 k-points): 8.4 min on 16 vCPUs (Intel Xeon 6975P-C).", "Our DFT code, r²SCAN DFPT Γ-point phonons with their ground state (6 atoms, 72 k-points): 19 min on 4 vCPUs (Intel Xeon Platinum 8259CL).", "pydefect, finite-size charge corrections, 35 runs: 2 to 3 s each on 4 vCPUs (AMD EPYC), summing to 90 s.", "Its runs, timed or not, include those on the perfect crystal, and any on an element, but not those behind its hull of competing phases."]}}